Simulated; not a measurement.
{"formula": "LaSc2Pt4Al", "space_group": "R-3m", "property": "plasma frequency and Fermi velocity", "method": {"name": "r²SCAN", "program": "The DFT code and BoltzTraP2 26.3.1", "known_error": "In our tests on 28 metals, its plasma frequencies missed the measured ones by 13% in the median and were mostly too high, most of all in the magnets Fe and FeSn, at 1.7 and 2.6 times the measured."}, "notes": ["BoltzTraP2 interpolated the bands from 144 irreducible k-points. The sums over the Fermi surface are at 300 K, without spin–orbit coupling. The plasma frequency is Drude's, unscreened. All electrons are taken to have one mean free path λ, which isn't calculated. Correlations that make electrons heavier are left out."], "caution": "The crystal's structure or ground state is in some doubt; see the notes after the results.", "values": {"plasma_frequency_eV": 2.93, "rms_fermi_velocity_1e5_m_per_s": 2.83, "resistivity_times_mean_free_path_1e-16_ohm_m2": 18.5, "lowest_plasma_frequency_eV": 2.91, "highest_plasma_frequency_eV": 2.98, "resistivity_times_mean_free_path_along_best_axis_1e-16_ohm_m2": 16.0, "resistivity_times_mean_free_path_along_worst_axis_1e-16_ohm_m2": 20.2}, "structure": {"cell": {"a": 4.504, "c": 26.395}, "sites": [["La", "3a", 0, 0, 0], ["Sc", "6c", 0, 0, 0.2372], ["Pt", "6c", 0, 0, 0.1352], ["Pt", "6c", 0, 0, 0.4027], ["Al", "3b", 0, 0, 0.5]], "relaxed_in": "r²SCAN", "starting_structure": "a calculated one from the Alexandria database"}, "ground_state": {"method": "r²SCAN", "program": "dft", "energy_above_hull_meV_per_atom": 53, "magnetic_order": "none"}, "notes_on_the_results": {"notes": ["The plasma frequency is 2.91 eV in the ab plane and 2.98 along c, with a root mean square of 2.93. On their own k-mesh, these sums have 0.80 states per eV and atom at the Fermi level.", "The resistivity times λ is 20.2 × 10⁻¹⁶ Ω m² in the ab plane and 16.0 along c, with a harmonic mean of 18.5.", "The remaining notes are on the crystal's structure and ground state.", "Spin–orbit coupling takes the ground state's density of states at the Fermi level from 0.75 to 0.49 per eV per atom. So large a change may come from a sharp peak, and is then unreliable."]}, "run_times": {"this_property": ["r²SCAN single point with band energies (8 atoms, 338 k-points, bands at 58 k-points): 17 s on 4 vCPUs (AMD EPYC).", "r²SCAN single point with band energies, 2 runs (8 atoms, 338 k-points): 8 s (bands at 144 k-points) and 13 s (bands at 320 k-points) on 16 vCPUs (AMD EPYC).", "BoltzTraP2, band interpolation and Boltzmann transport, 2 runs (8 atoms): 2 s (3 bands, 58 irreducible k-points) and 4 s (4 bands, 144 irreducible k-points) on 4 vCPUs (AMD EPYC).", "Together these used 7.1 vCPU-minutes."]}}